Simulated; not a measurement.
{"formula": "LiPuI4", "space_group": "P2/m", "property": "one free layer's structure and bands, and the energy to peel it off the crystal", "method": {"name": "r²SCAN+rVV10, with HSE06 for the gap that is marked so", "program": "dft", "known_error": "Layers with moments or a Hubbard U are all but untested against measurement, and in our tests of r²SCAN+rVV10 on others its exfoliation energies lay within the wide scatter of measurements for three crystals and 35% under the one measurement for a fourth, the gaps of 11 monolayers were on average a fifth narrower than tunnelling spectra give on a substrate (which itself narrows them), and the ionisation energies of three dichalcogenides were within 0.15 eV of the usual values on a substrate, so that with the narrow gaps their affinities came out 0.4 to 0.6 eV too large, while wide-gap BN's ionisation energy was 1.5 eV too small. Those tests were all without HSE06."}, "notes": ["The gap is called direct or indirect in the zone of the layer's magnetic cell.", "X lies along the layer's a, and Y along its b.", "The f electrons may fill other orbitals in each run in HSE06 or with spin–orbit coupling, which isn't checked, so those gaps are less sure.", "The layer's other figures leave out spin–orbit coupling.", "The free layer keeps the order of spins that it has within the crystal, and no other was tried.", "The shortest contact between the crystal's layers is I–I.", "The layer was relaxed with about 14 Å of vacuum between its images, keeping its symmetry, and wasn't tested for distortions or unstable vibrations. Its cell is converged to about 0.3% by its stress, with any steps made between relaxations in fixed cells.", "The space group and the ground state are the bulk crystal's, as are the sizes of the errors in the later notes, though their warnings about the method hold for the layer too.", "The remaining notes are on the crystal's structure and ground state.", "A partly filled 5f shell has several states in r²SCAN, and a calculation can end in one that is up to 0.1 eV per atom above the lowest, with another gap and another ranking of the magnetic orders.", "r²SCAN puts the filled 5f levels of plutonium too high and the empty ones too low, so the real gap may be much wider than r²SCAN's, as it was by 1.5 to 2 eV in our tests of three dioxides.", "With spin–orbit coupling a gap in r²SCAN+rVV10 is usually too narrow, so it needn't be nearer the real one than the gap without.", "r²SCAN+rVV10 can choose the wrong magnetic order, or give one to a crystal that really has none."], "caution": "Some of these results are doubtful; see the notes after them.", "values": {"exfoliation_energy_meV_per_Å2": 11.8, "exfoliation_energy_meV_per_atom": 65, "layer_band_gap_eV": 1.01, "layer_gap_is_direct": true, "layer_valence_top_at": "Y", "layer_conduction_bottom_at": "Y", "layer_band_gap_hse06_eV": 2.83, "layer_band_gap_with_spin_orbit_eV": 0.84, "layer_ionisation_energy_eV": 6.1, "layer_electron_affinity_eV": 5.09, "layer_magnetic_order": "antiferromagnetic", "layer_thickness_between_outermost_nuclei_Å": 3.62, "layer_strain_when_freed_percent": {"least": 0.1, "greatest": 0.3}, "layer_spacing_in_the_crystal_Å": 6.9, "shortest_contact_between_layers_Å": 4.23}, "structure": {"free_layer": {"layer_group_in_its_standard_setting": "p2/m11", "cell": {"a": 7.458, "b": 8.899, "gamma": 90.0}, "columns": ["element", "x", "y", "height_Å", "moment_within_its_sphere_μB"], "atoms": [["Li", 0.5, 0.25, 0.0, 0.0], ["Li", 0.5, 0.75, 0.0, 0.0], ["Pu", 0.0, 0.0, 0.0, -4.91], ["Pu", 0.0, 0.5, 0.0, 4.91], ["I", 0.8334, 0.25, -1.81, 0.0], ["I", 0.8334, 0.75, -1.81, 0.0], ["I", 0.3409, 0.0, -1.67, 0.03], ["I", 0.3409, 0.5, -1.67, -0.03], ["I", 0.6591, 0.0, 1.67, 0.03], ["I", 0.6591, 0.5, 1.67, -0.03], ["I", 0.1666, 0.25, 1.81, 0.0], ["I", 0.1666, 0.75, 1.81, 0.0]], "relaxed_in": "r²SCAN+rVV10"}, "bulk_crystal": {"cell": {"a": 6.9, "b": 4.446, "c": 7.437, "beta": 91.21}, "sites": [["Li", "1a", 0, 0, 0], ["Pu", "1f", 0, 0.5, 0.5], ["I", "2m", 0.2609, 0, 0.673], ["I", "2n", 0.2432, 0.5, 0.1628]], "relaxed_in": "r²SCAN+rVV10", "starting_structure": "a calculated one from the Alexandria database"}}, "ground_state": {"method": "r²SCAN+rVV10", "program": "dft", "energy_above_hull_meV_per_atom": 13, "magnetic_order": "antiferromagnetic"}, "notes_on_the_results": {"notes": ["Where the edges lie is less sure than the gap, since other valleys may come close.", "In HSE06, by the DFT code, at the same positions and without spin–orbit coupling, the layer's gap is 2.83 eV. The crystal's gap in HSE06 is 2.72 eV.", "In the DFT code's r²SCAN+rVV10, the layer's gap is 0.84 eV with spin–orbit coupling and 1.01 eV without. The run with the coupling was started with the spins along the layer's normal.", "The cell given is the layer's magnetic one, with 2 times the area of its chemical cell.", "The layer keeps about the crystal's gap, which suggests that its f electrons fill the same orbitals. If they don't, the exfoliation energy may be far off.", "The remaining notes are on the crystal's structure and ground state.", "The ground state's moments on plutonium are the spins alone, without the orbital moments that spin–orbit coupling brings. The real moments on plutonium, and their order, may be quite different, or they may vanish."]}, "run_times": {"this_property": ["r²SCAN+rVV10 single point, 7 runs (12 atoms, 36 k-points, spin-polarised): 45 s to 8.8 min each on 16 vCPUs (Intel Xeon), summing to 20 min.", "r²SCAN+rVV10 single point, 2 runs (12 atoms, 9 k-points, spin-polarised, cell with vacuum): 4.7 to 5.0 min each on 4 vCPUs (Intel Xeon).", "r²SCAN+rVV10 relaxation in a fixed cell, 4 runs (12 atoms, 9 k-points, spin-polarised, cell with vacuum): from 67 s (4 steps) to 3.1 min (3 steps) on 16 vCPUs, summing to 10 min.", "r²SCAN+rVV10 single point with band energies, 5 runs (12 atoms, 9 k-points, spin-polarised, cell with vacuum): from 74 s to 1.9 min (both of those: bands at 11 k-points) on 16 vCPUs (Intel Xeon), summing to 8.2 min.", "HSE06 single point with band energies, 2 runs (12 atoms, 4 k-points, bands at 2 k-points, spin-polarised, cell with vacuum): 6.9 to 13 min each on 32 vCPUs (Intel Xeon).", "HSE06 single point with band energies, 2 runs (12 atoms, 18 k-points, bands at 3 k-points, spin-polarised): 8.0 to 18 min each on 16 vCPUs (Intel Xeon).", "PBEsol+U single point, 4 runs (12 atoms, spin-polarised): from 13 s (9 k-points) to 47 s (4 k-points, cell with vacuum) on 4 vCPUs (Intel Xeon), summing to 2.0 min.", "PBEsol+U search for the lowest filling of the orbitals, 2 runs (12 atoms, spin-polarised, light settings): 3.6 min (9 k-points) and 5.6 min (4 k-points, cell with vacuum) on 4 vCPUs (Intel Xeon).", "r²SCAN+rVV10+SOC single point with band energies, 2 runs (12 atoms, 9 k-points, cell with vacuum): 10 min (bands at 11 k-points) and 11 min (with a search for the band edges over many further k-points) on 16 vCPUs (Intel Xeon).", "Together these used 35 vCPU-hours."]}}